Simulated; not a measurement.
{"formula": "La2Pd4PtGe3", "space_group": "P-4m2", "property": "relaxed structure and formation energy", "method": {"name": "r²SCAN", "program": "dft", "known_error": "On alloys and other crystals with few anions or none in our tests, it missed measured formation enthalpies by 0.05 eV per atom and volumes by 1.5% on average. Its competing phases and elements may have used any of our builds. Put on one zero, their energies agreed within 0.13 meV per atom in nine of ten, but about one magnetic run in fifty ended in another state."}, "notes": ["A learned potential took the relaxation's first steps, and DFT finished it. No distortion of lower symmetry was looked for, except any that an order of spins or orbitals brings, so the crystal may be unstable against one.", "The values with spin–orbit coupling rest on a further run, with no atom moved. All the others leave it out.", "The hull is built from a list of measured and predicted phases of these elements, in the same method. Most of those were relaxed by a learned potential and then loosely by DFT, which in a few left the potential's cell as it was.", "In our tests the cohesive energies of 22 transition metals missed by 0.4 eV per atom on average, and a compound carries its elements' errors in proportion.", "The states at the Fermi level are averaged over about 0.1 eV.", "A label such as Pd1 counts that element's sites, in the structure's order.", "The formation energy is relative to double hcp La, fcc Pd (ferromagnetic in r²SCAN, unlike the real metal; the moments lower that metal by about 10 meV per Pd atom), fcc Pt and diamond Ge.", "Our list of phases has no other structure of this formula, so none was compared."], "values": {"formation_energy_eV_per_atom": -0.828, "energy_above_hull_meV_per_atom": 91, "cohesive_energy_eV_per_atom": 4.99, "band_gap_eV": 0.0, "states_at_fermi_level_per_eV_per_atom": 0.55, "unenhanced_sommerfeld_coefficient_mJ_per_K2_per_mol_of_atoms": 1.3, "density_g_per_cm3": 9.48, "volume_Å3_per_atom": 19.56, "magnetic_order": "none", "formation_energy_with_spin_orbit_eV_per_atom": -0.82, "band_gap_with_spin_orbit_eV": 0.0, "states_at_fermi_level_with_spin_orbit_per_eV_per_atom": 0.56, "dimensions_of_bonding": 3, "is_polar": false, "nearest_neighbours_Å": {"Pd–Ge": 2.43, "Pd–Pt": 2.67, "La–Pd": 3.17}, "neighbours": {"La": "8 Pd (4 at 3.17 and 4 at 3.53 Å), 2 Pt at 3.30 Å and 6 Ge (2 at 3.30 and 4 at 3.39 Å)", "Pd1 and Pd2": "4 Ge at 2.51 Å, 4 Pd at 3.04 Å and 4 La at 3.53 Å", "Pd3": "3 Ge (1 at 2.43 and 2 at 2.67 Å), 2 Pt at 2.67 Å and 4 La at 3.17 Å", "Pt": "4 Pd at 2.67 Å, 4 Ge at 3.04 Å and 4 La at 3.30 Å [distorted cuboctahedron]", "Ge1": "4 Pd at 2.67 Å, 4 Pt at 3.04 Å and 4 La at 3.30 Å [distorted cuboctahedron]", "Ge2": "5 Pd (1 at 2.43 and 4 at 2.51 Å) and 4 La at 3.39 Å"}, "shortest_distances_of_other_pairs_Å": {"Ge–Ge": 3.99}, "lowest_mixture_of_other_formulas": [{"formula": "LaPdPtGe2", "space_group": "P4/nmm", "share_of_atoms": 0.5, "formation_energy_eV_per_atom": -0.991, "structure_is_from": "OQMD"}, {"formula": "LaPd3Ge2", "space_group": "C2/m", "share_of_atoms": 0.257, "formation_energy_eV_per_atom": -0.835, "structure_is_from": "Alexandria"}, {"formula": "La4Pd12Ge", "space_group": "Im-3m", "share_of_atoms": 0.243, "formation_energy_eV_per_atom": -0.857, "structure_is_by_analogy": true}], "energy_above_that_mixture_meV_per_atom": 91}, "structure": {"cell": {"a": 4.293, "c": 10.617}, "sites": [["La", "2g", 0, 0.5, 0.2639], ["Pd", "1a", 0, 0, 0], ["Pd", "1b", 0.5, 0.5, 0], ["Pd", "2g", 0, 0.5, 0.6489], ["Pt", "1c", 0.5, 0.5, 0.5], ["Ge", "1d", 0, 0, 0.5], ["Ge", "2g", 0, 0.5, 0.878]], "relaxed_in": "r²SCAN", "before_relaxation": {"source": "a calculated one from the Alexandria database", "space_group": "P-4m2", "cell": {"a": 4.286, "c": 10.825}, "sites": [["La", "2g", 0, 0.5, 0.2625], ["Pd", "1a", 0, 0, 0], ["Pd", "1b", 0.5, 0.5, 0], ["Pd", "2g", 0, 0.5, 0.6505], ["Pt", "1c", 0.5, 0.5, 0.5], ["Ge", "1d", 0, 0, 0.5], ["Ge", "2g", 0, 0.5, 0.877]]}}, "notes_on_the_results": {"notes": ["No lower state came from starting with parallel or opposed spins."]}, "run_times": {"relaxation_and_ground_state": ["The learned potential PET-MAD, first guess at the structure, which DFT may not use (10 atoms): 13 s on 4 vCPUs (AMD EPYC).", "r²SCAN single point, 12 runs (10 atoms): from 9 s (192 k-points, light settings) to 67 s (192 k-points, spin-polarised, light settings) on 4 vCPUs, summing to 5.5 min.", "r²SCAN single point, 2 runs (20 atoms, spin-polarised, light settings): 14 s (98 k-points) and 29 s (128 k-points) on 16 vCPUs (AMD EPYC).", "r²SCAN relaxation (10 atoms, 196 k-points, 6 steps): 65 s on 4 vCPUs (Intel Xeon).", "r²SCAN single point with band energies (10 atoms, 256 k-points, bands at 115 k-points): 21 s on 16 vCPUs (Intel Xeon).", "r²SCAN single point with density of states (10 atoms, 147 k-points, 1,176-point k-mesh for the density of states): 13 s on 16 vCPUs (AMD EPYC).", "r²SCAN+SOC single point with density of states (10 atoms, 147 k-points, 1,176-point k-mesh for the density of states): 70 s on 16 vCPUs (Intel Xeon).", "Together these used 66 vCPU-minutes."]}}